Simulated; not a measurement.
{"formula": "NiRh3Pt12", "space_group": "P4/mmm", "property": "plasma frequency and Fermi velocity", "method": {"name": "r²SCAN", "program": "The DFT code and BoltzTraP2 26.3.1", "known_error": "In our tests on 28 metals, its plasma frequencies missed the measured ones by 13% in the median and were mostly too high, most of all in the magnets Fe and FeSn, at 1.7 and 2.6 times the measured."}, "notes": ["The sums over the Fermi surface are at 300 K, without spin–orbit coupling. The plasma frequency is Drude's, unscreened. All electrons are taken to have one mean free path λ, which isn't calculated. Correlations that make electrons heavier are left out.", "These are the figures of the magnetic order that is given, and can change much with that order.", "The remaining notes are on the crystal's structure and ground state.", "The magnetic orders were compared without spin–orbit coupling, which is strong on Rh, and can change which is lowest.", "r²SCAN can give a metal moments that are too large, or that the real one lacks, and can choose the wrong order."], "caution": "Some of these results are doubtful; see the notes after them.", "structure": {"cell": {"a": 3.894, "c": 15.606}, "sites": [["Ni", "1a", 0, 0, 0], ["Rh", "1b", 0, 0, 0.5], ["Rh", "2g", 0, 0, 0.2487], ["Pt", "1c", 0.5, 0.5, 0], ["Pt", "1d", 0.5, 0.5, 0.5], ["Pt", "2h", 0.5, 0.5, 0.2477], ["Pt", "4i", 0, 0.5, 0.1219], ["Pt", "4i", 0, 0.5, 0.3742]], "relaxed_in": "r²SCAN", "starting_structure": "a calculated one from the Alexandria database"}, "values": {"plasma_frequency_eV": 5.98, "rms_fermi_velocity_1e5_m_per_s": 3.96, "resistivity_times_mean_free_path_1e-16_ohm_m2": 6.42, "lowest_plasma_frequency_eV": 5.26, "highest_plasma_frequency_eV": 6.3, "resistivity_times_mean_free_path_along_best_axis_1e-16_ohm_m2": 5.78, "resistivity_times_mean_free_path_along_worst_axis_1e-16_ohm_m2": 8.23, "spin_polarisation_of_current_percent": -3}, "ground_state": {"method": "r²SCAN", "program": "dft", "energy_above_hull_meV_per_atom": 10, "magnetic_order": "ferromagnetic"}, "notes_on_the_results": {"notes": ["The plasma frequency is 6.30 eV in the ab plane and 5.26 along c, with a root mean square of 5.98.", "The resistivity times λ is 5.78 × 10⁻¹⁶ Ω m² in the ab plane and 8.23 along c, with a harmonic mean of 6.42.", "The mean plasma frequency is 4.17 eV for the majority spin and 4.28 eV for the minority spin, which add in squares. In these sums the two spins have 0.56 and 0.73 states per eV and atom, with root-mean-square velocities of 4.20 and 3.76 × 10⁵ m/s. With one relaxation time, the current's spin polarisation is 3%, in favour of the minority spin.", "A check of the slopes at some points suggests that the interpolation makes the plasma frequency about 4% too low."]}, "run_times": {"this_property": ["r²SCAN single point with band energies, 76 runs (16 atoms, 864 k-points, spin-polarised): from 40 s (bands at 44 k-points) to 3.4 min (bands at 245 k-points) on 16 vCPUs, summing to 2.4 h.", "BoltzTraP2, band interpolation and Boltzmann transport, 5 runs (16 atoms, 41 bands): from 11 s (44 irreducible k-points) to 38 s (1,467 irreducible k-points) on 4 vCPUs (Intel Xeon), summing to 93 s.", "BoltzTraP2, band interpolation and Boltzmann transport, 2 runs (16 atoms, 41 bands): 1.9 min (3,900 irreducible k-points) and 11 min (10,584 irreducible k-points) on 32 vCPUs.", "Together these used 46 vCPU-hours."]}}